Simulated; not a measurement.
{"film": "amorphous In–Ga oxide (In:Ga = 1:2)", "defect": "one added H", "series": "Added H atoms in amorphous In–Ga oxide (In:Ga = 1:2), from site to site", "method": "Plane-wave PAW DFT in our DFT code, at the one k-point (¼, ¼, ¼) and at the film's own fixed lattice. r²SCAN found the structures, with the middle of a smooth cutoff at 330 eV in the searches and then at 540 eV. HSE06, DD-PBE0 and HISS are single points at those structures, at 510 eV. DD-PBE0 has 1/ε∞ = 0.284 of exact exchange, by the film's calculated ε∞, and HISS is a double range-separated hybrid. An even number of electrons was relaxed without spin, and then tested for a lower magnetic state in r²SCAN, but in the hybrids only at saddles with a narrow gap. \"HSE06, relaxed\" is no single point, but has each structure converged again in HSE06. At each charge DFT relaxed starting structures about the site, and for a full shell that stayed there a learned potential proposed more. The lowest form at the site was taken, which needn't be the lowest in the cell. Where hops were searched, it then settled, step by step, into any lower minimum that it reaches with its electrons kept, either over less than 0.2 eV or, if that minimum is no hop away, by a way no higher than its lowest hop. Values are for the settled form unless they say otherwise. H was searched throughout one sphere, of radius 3.5 Å about an O, so its forms lie at different places. At +1 it's a hydroxyl. At −1 it was searched as H⁻ on metal, and separately as a hydroxyl beside two electrons that metals trap within 4.2 Å of the H, and a level takes the lower of those in each method unless it says otherwise. That second search mostly began by drawing two metals together as the O between them made way. It had no learned potential, hops or settling, so how fast its form arises is unknown, and charge 0 wasn't started from it. A formation energy has the Fermi level at the conduction edge, counts O from ½O₂ and H from ½H₂ at rest, and has Kumagai and Oba's correction for a charge's images. A level (q/q′) is the Fermi level at which those charges tie. Levels are counted from the same method's conduction edge in the perfect cell, with its atoms at rest, so a negative one is in the gap and a positive one in the band. That edge is at Γ, from a 2×2×2 mesh. Electrons that spread over more than a quarter of the atoms are the band's, and give no value. Atoms' shares and charges, lengths and harmonic wavenumbers are r²SCAN's. A free energy adds the ideal gas and three modes for each atom that comes or goes, and no other change in the film's vibrations or edges. To see whether the glass itself had relaxed, each full shell's form was undone, with any missing O put back in the best of up to 25 holes. A form one hop away wasn't, and may include such a gain. It's the end of one of the lowest few hops, and others may end lower. In, Ga and Zn count as bonded to O within 2.65, 2.35 and 2.5 Å, and to H within 2.45, 2.2 and 2.25. A bond to O is broken or made if it passes that by 0.15 Å on both sides. Coordinates are in Å from the O, the vacant site, the H or the middle of two H.", "film's_making": "The film is modelled by 8 cubic, periodic and stoichiometric cells of 180 atoms, with no surface and no hydrogen of their own. A learned potential cooled each from a melt, at 10 K/ps from 1,900 to 700 K, at no pressure. r²SCAN relaxed the cells to zero pressure, though a cube keeps a shear stress of about 1 GPa, and aged them: it put a vacancy (neutral, and +2) or a proton at each O, or a hydride beside each metal atom, relaxed, undid that and relaxed again, and kept any form that was over 0.04 eV lower with no O–O or metal–metal bond. A wider search can still find lower ones. A sputtered or ALD film isn't made so, and its structure may differ.", "known_errors": "At 34 sites r²SCAN's search was repeated with twice the effort and another seed. Of their 60 forms, 49 kept their energy within 0.05 eV. Seven came out lower, by up to 0.4 eV (about 30% of r²SCAN's gap), and four higher, by up to 0.75. Forms in five compositions were relaxed again in cells eight times as large, in r²SCAN at the lower cutoff and with no new search. Some bare vacancies then gave their electrons to the band, and fell by 0.4 to 1.5 eV (30% of r²SCAN's gap or more), so the small cell can hold forms that a film wouldn't. They were all three neutral ones whose filled level lay within 0.3 eV of the conduction edge, three of 13 from there to 0.7, and seven of nine at +1 within 0.6, but none of 13 deeper forms. With electrons kept at the defect, 39 levels moved by 0.05 eV (root mean square; 4% of that gap), and 81 formation energies by 0.06, but 20 others, in which more than five atoms move over 0.5 Å, by 0.18 (15%). At the same structures, 16 r²SCAN levels differed in VASP by 0.04 eV, and 40 formation energies by 0.07 (root mean squares; 3 and 5% of the gap). From each method's conduction edge, 29 levels lay on average 0.57 eV higher in r²SCAN than in the RPA with G₀W₀'s edge, and 0.40 higher in HSE06 (19 and 14% of G₀W₀'s gap). DD-PBE0's and HISS's differed from the RPA's by 2 and 5% of it (root mean squares), though their gaps are 17% wider. Those tests were made before the hydroxyl was searched at −1. With about twice the starts its energy stayed within 0.05 eV at 17 of 24 sites, fell at six, by up to 0.3 eV (about 25% of r²SCAN's gap), and rose at one, by 0.4. A site then also starts from the whole cell's other minima, which lowered about one in eight, by a median of 0.3 eV and up to 1.2. Others may be missed by as much. In cells eight times as large, 20 forms with two electrons trapped beside one H were relaxed again too. Five of the nine whose filled level lay over r²SCAN's conduction edge or within 0.3 eV of it gave them to the band, but none of 11 deeper ones. With their electrons kept, their levels moved by 0.05 eV (root mean square; 3% of r²SCAN's gap). With the hydroxyl, 13 r²SCAN levels differed in VASP by 0.02 eV (2% of the gap), and 11 lay on average 0.57 eV over the RPA's, HSE06's 0.36 over, DD-PBE0's 0.04 under and HISS's 0.06 over (19, 12, 1 and 2% of G₀W₀'s gap). The correction for images puts its whole charge at the H, which by a model of two point charges lowers its level by about 0.02 eV.", "lab_check": "We found no measured thermodynamic level or formation energy of this defect in an amorphous film, so those and their trends with composition are unchecked. r²SCAN and HSE06 make H a shallow donor in crystalline ZnO, In₂O₃ and β-Ga₂O₃, as H or muonium is observed to be, while DD-PBE0 and HISS put its (+1/−1) level 0.3 eV under β-Ga₂O₃'s conduction edge. In dense amorphous InGaZnO₄ each method makes the lowest H⁺ stabler than the lowest H⁻ up to the conduction edge, in all eight cells, and in HSE06 no neutral atom was stable at any of 58 sites, as measured carriers and muons imply. A hydroxyl beside two trapped electrons, which was searched after that check, is stabler than the cell's lowest H⁺ at the edge in one of them in DD-PBE0 and HISS, and in none in r²SCAN or HSE06. With no bar set, H⁻'s filled level there (at the 50 or so sites where it stood out from the valence band) was on average 27% shallower in HSE06 than a measured state that grows with H but may be OH's, and 3 to 6% deeper in HISS and DD-PBE0. Five of hydrogen's harmonic wavenumbers in crystalline ZnO and In₂O₃ were 5.3% from measured ones in r²SCAN (root mean square, with the stretches' anharmonicity taken out), which just misses our bar of 5%. HSE06's gap of amorphous InGaZnO₄ is 21% under measured ones, and DD-PBE0's and HISS's are 8 to 9% over.", "cell": {"atoms": "In24 Ga48 O108", "side_Å": 13.1, "film's_density_g/cm³": 5.82}, "site": "cell 4, site 93, an O that was chosen at random, apart from its cell's others", "cell's_gap_eV": {"r²SCAN": 1.86, "HSE06": 2.96, "DD-PBE0": 4.0, "HISS": 3.95, "HSE06, relaxed": 3.01}, "calculated_static_permittivity_in_the_correction": 12.8, "charges": [{"charge": "+1", "starting_structures": "60, of which 9 went to another place or bonding", "hydrogen_is": "a hydroxyl", "hydrogen": [{"nearest_O_Å": 0.971, "next_O_Å": 2.31, "between_those_O_Å": 3.24, "nearest_O's_metals": "Ga at 1.92 Å (5 O), In at 2.10 Å (5 O)", "Bader_charge_e": 0.61}], "from_the_chosen_site_Å": 3.86, "film's_change": {"furthest_move": "O by 0.76 Å", "move_over_0.5_Å": "3 O", "bonds_broken": "3 Ga–O", "bonds_made": "2 Ga–O"}, "atoms_within_3.5_Å_xyz": "H 0.00 0.00 0.00; O 0.48 -0.03 -0.84; O -1.54 0.53 1.63; Ga 2.34 0.35 -0.51; O 0.41 -1.95 1.42; O 1.96 0.47 1.43; In -0.79 -0.86 -2.30; O -2.60 -0.33 -1.03; Ga 2.21 -1.38 1.66; Ga -3.07 -0.02 0.75; In -0.78 -1.01 2.94; In -0.99 2.60 1.91; O 0.62 3.27 0.61; O 3.16 -1.26 -0.06", "H's_wavenumbers_cm⁻¹": [3644, 1108, 552], "formation_energy_eV": {"r²SCAN": -1.2, "HSE06": -1.08, "DD-PBE0": -0.68, "HISS": -0.84, "HSE06, relaxed": -1.03}, "of_which_the_images'_correction_in_r²SCAN_eV": 0.09, "to_add_for_a_free_energy_eV": {"for its H, against 0.05 bar of H₂": {"100 °C": 0.44}}}, {"charge": "0", "searched_without": "any start from the hydroxyl beside trapped electrons, which with one electron may be a form too, and the lowest", "starting_structures": "2, of which 2 gave electrons to the conduction band", "no_form": "r²SCAN found none here, and the hybrids weren't tried."}, {"charge": "−1", "searched_as": "H⁻ on metal", "starting_structures": "45, of which 7 went to another place or bonding and 13 gave electrons to the conduction band", "hydrogen_is": "H on metal", "hydrogen": [{"nearest_O_Å": 2.581, "its_metals": "In at 1.86 Å (4 O), In at 1.97 Å (5 O)", "Bader_charge_e": -0.41}], "from_the_chosen_site_Å": 3.3, "film's_change": {"furthest_move": "In by 1.84 Å", "move_over_0.5_Å": "2 In, 4 O and 1 Ga", "bonds_broken": "4 In–O and 1 Ga–O", "bonds_made": "4 In–O"}, "atoms_within_3.5_Å_xyz": "H 0.00 0.00 0.00; In -0.32 0.31 1.81; In -0.09 1.73 -0.94; O 1.86 1.79 0.09; O 1.46 -1.87 -1.01; O -1.56 1.85 0.97; O -1.08 -1.63 1.94; O -2.07 1.30 -1.66; O -1.70 -2.22 -1.14; O 1.17 1.29 -2.60; Ga -2.31 -2.07 0.63; O 1.66 0.60 2.64; Ga 2.91 0.70 1.16", "H's_wavenumbers_cm⁻¹": [1338, 1112, 681], "highest_filled_Kohn–Sham_level_with_over_8%_on_H,_where_near_or_over_the_valence_edge_eV": {"r²SCAN": -1.63, "HSE06": -2.58, "DD-PBE0": -3.59, "HISS": -3.45, "HSE06, relaxed": -2.58}, "formation_energy_eV": {"r²SCAN": 0.79, "HSE06": 0.72, "DD-PBE0": 0.28, "HISS": 0.35, "HSE06, relaxed": 0.68}, "of_which_the_images'_correction_in_r²SCAN_eV": 0.06}, {"charge": "−1", "searched_as": "a hydroxyl beside two trapped electrons", "starting_structures": "94, of which 35 gave electrons to the conduction band, 34 went to another place or bonding and 3 trapped their charge elsewhere in the film, but the structure given came from a search of the whole cell, whose runs are in that one's record", "hydrogen_is": "a hydroxyl", "hydrogen": [{"nearest_O_Å": 1.089, "next_O_Å": 1.37, "between_those_O_Å": 2.45, "nearest_O's_metals": "Ga at 1.87 Å (4 O), Ga at 1.88 Å (4 O)", "Bader_charge_e": 0.63}], "trapped_electrons": {"of_the_highest_filled_level": "In with 4 O has 23% (and gains 0.68 e), In with 4 O has 16% (and gains 0.48 e)", "closest_of_those_metals": "In–In at 2.77 Å, against 4.58 in the perfect film"}, "from_the_chosen_site_Å": 2.87, "film's_change": {"furthest_move": "In by 2.95 Å", "move_over_0.5_Å": "3 In, 7 O and 1 Ga", "bonds_broken": "6 In–O and 1 Ga–O", "bonds_made": "5 In–O"}, "atoms_within_3.5_Å_xyz": "H 0.00 0.00 0.00; O -0.50 0.72 0.65; O 0.74 -0.66 -0.94; Ga 1.25 0.91 -1.77; Ga 0.76 2.09 0.89; Ga -2.35 0.67 0.34; O 0.77 -2.13 1.42; Ga 1.93 -1.89 -0.04; O 2.18 1.62 -0.22; In -1.30 -2.51 0.50; O -2.76 -1.06 0.06; O -1.41 -1.66 2.47; O 0.26 2.29 -2.37; Ga 0.29 -1.26 3.12; O -2.82 1.72 -1.10", "H's_wavenumbers_cm⁻¹": [1640, 1384, 1215], "trapped_electrons'_Kohn–Sham_level_eV": {"r²SCAN": -0.75, "HSE06": -1.4, "DD-PBE0": -2.32, "HISS": -1.97, "HSE06, relaxed": -1.5}, "formation_energy_eV": {"r²SCAN": 0.18, "HSE06": 0.03, "DD-PBE0": -0.35, "HISS": -0.11, "HSE06, relaxed": -0.06}, "of_which_the_images'_correction_in_r²SCAN_eV": 0.06}], "level_(+1/−1)_from_the_conduction_edge_eV": {"r²SCAN": 0.69, "HSE06": 0.56, "DD-PBE0": 0.16, "HISS": 0.36, "HSE06, relaxed": 0.49}, "that_level_with_each_form_at_−1_eV": {"searched as H⁻ on metal": {"r²SCAN": 1.0, "HSE06": 0.9, "DD-PBE0": 0.48, "HISS": 0.6, "HSE06, relaxed": 0.86}, "searched as a hydroxyl beside two trapped electrons": {"r²SCAN": 0.69, "HSE06": 0.56, "DD-PBE0": 0.16, "HISS": 0.36, "HSE06, relaxed": 0.49}}, "stable_charge_at_the_conduction_edge,_before_any_hop": {"r²SCAN": "+1", "HSE06": "+1", "DD-PBE0": "+1", "HISS": "+1", "HSE06, relaxed": "+1"}, "those_methods_agree_on_it": true, "repeats": [{"method": "Exact exchange with RPA correlation in our DFT code, on r²SCAN's orbitals, with a screening cutoff of 200 eV and at the same k-point and structures. The program warns of so coarse a mesh, but in one InGaZnO₄ cell a 2×2×2 one moved a level and two barriers by under 0.01 eV (about 1% of a barrier). The gap and the edge are G₀W₀'s, on r²SCAN, with a 2×2×2 mesh and a screening cutoff of 100 eV, and the images' correction is r²SCAN's.", "cell's_gap_eV": 3.45, "level_(+1/−1)_with_the_first_form_at_−1,_from_the_conduction_edge_eV": 0.41}], "notes": ["At charge +1, it settled outside the places or the bonding that were searched, and the values are for where it went.", "At charge +1, the film doesn't go back once the defect is undone, but in r²SCAN stays 0.06 eV over where it began.", "In the first form at −1, the film doesn't go back once the defect is undone, but in r²SCAN stays 0.28 eV over where it began.", "In the second form at −1, the film doesn't go back once the defect is undone, but in r²SCAN stays 0.83 eV over where it began."], "note_on_the_runs": "A run of rough relaxations has up to four, with the time of all and the steps of the longest.", "run_times": ["rough r²SCAN relaxations of a search, in our DFT code, 30 runs (180 to 181 atoms): 46 to 812 s each on 8 vCPUs (AMD EPYC, Intel Xeon).", "relaxations with a learned potential, and not DFT, 2 runs (181 atoms): 8 s each on one shared H100.", "rough r²SCAN relaxations of a search, in our DFT code, 30 runs (180 to 181 atoms): 103 to 2,574 s each on 4 vCPUs (AMD EPYC, Intel Xeon).", "r²SCAN relaxation and single point, in our DFT code, 6 runs (180 to 181 atoms): 189 to 709 s each on 8 vCPUs (AMD EPYC, Intel Xeon).", "single points in HSE06, DD-PBE0, HISS, with the search for lower states, in our DFT code, 2 runs (181 atoms): 50 to 53 s each on one H100.", "HSE06 relaxation and single point, in our DFT code, 2 runs (181 atoms): 24 to 63 s each on one H100.", "r²SCAN force constants by finite differences, in our DFT code, 3 runs (181 atoms): 172 to 349 s each on 8 vCPUs (AMD EPYC).", "the molecule H₂ in each method, in our DFT code (2 atoms): 43 s on one H200.", "single points in HSE06, DD-PBE0, HISS, with the search for lower states, in our DFT code (181 atoms): 1,551 s on 16 vCPUs (Intel Xeon).", "HSE06 relaxation and single point, in our DFT code (181 atoms): 847 s on 16 vCPUs (Intel Xeon).", "single point with r²SCAN, then GW, in our DFT code (180 atoms): 43 s on one H100.", "single point with r²SCAN, then the RPA, in our DFT code, 2 runs (181 atoms): 104 to 107 s each on one H100.", "rough r²SCAN relaxations of a search, in our DFT code (180 atoms): 8 s on one H200.", "r²SCAN relaxation and single point, in our DFT code (180 atoms): 12 s on one H200.", "single points in HSE06, DD-PBE0, HISS, with the search for lower states, in our DFT code (180 atoms): 38 s on one H200.", "HSE06 relaxation and single point, in our DFT code (180 atoms): 19 s on one H200.", "single points in r²SCAN, HSE06, DD-PBE0, HISS, with the search for lower states, in our DFT code (180 atoms): 125 s on one H200.", "single points in HSE06, with the search for lower states, in our DFT code (180 atoms): 38 s on one H200."]}